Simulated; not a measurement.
{"title": "the first reaction of F• near the Si–Si dimer bond of (*Si)₂(*SiF)SiF, on Si(100)-(2×1), with one F on each dimer atom (strained by -2%)", "sort": "an etchant's first reaction at a bond", "process": "chemical etching, by neutral molecules or atoms in a vacuum, with no ions, light or solvent", "equation": "the surface + F(g) → F (on the site's own Si49), with the surface's Si48–Si49 parted", "notation": "A star marks an atom that is bound to the rest of the solid, a dot a dangling bond, and (g) one molecule or atom in the gas.", "surface": "Si(100)-(2×1), with one F on each dimer atom. The slab was compressed by 2% along both directions of its plane, and its held atoms kept their heights.", "molecules": ["F, fluorine atom"], "method": {"slab": "The slab was cut from the bulk crystal, with 7 atomic layers and an H-capped back. The lowest 2 layers and their H are held. For this record DFT relaxed all but the 32 held atoms of the slab's 80 (Si₅₆H₁₆F₈), in a periodic cell of 10.65 by 10.65 Å at 90° (1.14 nm²) that is 25 Å high. The cell's sides and the held atoms' places were set beforehand, with our DFT code, another plane-wave PAW code.", "dft": "Plane-wave PAW DFT in VASP 6.6.1, with a cutoff of 500 eV, a 2×2 mesh of k-points shifted from Γ by 0.5 and 0.5 of a step, Gaussian smearing of 0.01 eV and a dipole correction. Each gas is one molecule in a box, at the same cutoff. The PAW datasets are VASP's F_GW_new, H_GW and Si, whose projectors are applied in real space on slabs. Structures were converged on r²SCAN+rVV10's own forces, to 0.03 eV/Å unless a doubt says otherwise, by our optimiser, in which a learned potential only chooses the next point. Each energy is then a single point from a fresh start, with its total moment held at a whole number. Where a closed shell on a slab had orbitals that polarise easily, or a narrow gap, a start with opposed moments was tried too, and a triplet if that won, if the gap was narrow or, in r²SCAN+rVV10, if one atom had filled and empty levels close together. A molecule with a small gap was tried at other total moments. Other methods began from r²SCAN+rVV10's moments, and on a slab kept an open shell's total. The lowest state is given, and that search can miss a lower one. The values in HSE06-D3(BJ), rev-vdW-DF2 and RPBE are such single points on r²SCAN+rVV10's structures, and not those methods' own minima or saddles. RPBE has no dispersion term, so can put a state that dispersion binds, as it does a large adsorbed molecule, far too high. Short launches in RPBE start each run, seed its spins, and print the charges of r²SCAN+rVV10's orbitals, which they then hold still. Their energies and forces, of which VASP can warn, aren't used. HSE06's exact exchange is on VASP's coarser grid (PRECFOCK = Fast), which by an estimate puts about 1% of such cases off by 0.02 to 0.05 eV, or over 10% of a small value.", "search": "Paths were searched with the potential PET-MAD (PET-MAD-S 1.6, learned from r²SCAN without spin), with D3(BJ) added. From 2 choices of reacting atoms it relaxed 112 poses with the bonds half made, tried to climb from 12 of them to saddles, and drove the bonds from 10 other starts, and found 12 paths, repeats included. The choices were of these sorts: at the reacting atom; at its neighbour. 3 of the lowest paths were then tried in DFT. The record gives one that runs downhill from the gas if there is one, and otherwise the lowest, preferring those without side reactions. Each saddle has a negative curvature in DFT, and was followed down on both sides. A lower path, or another reaction altogether, may exist. Any barrier between the gas and the path's start wasn't searched for in DFT. Beside those counts, a second search from 24 new starts, with another learned potential, offered DFT one further path. The path that is given came from it. Paths that begin after some other reaction were refused.", "clusters": "A value “on a cluster” is the slab's in HSE06-D3(BJ), plus the named method's less HSE06-D3(BJ)'s on H15F2Si9, which is cut from each structure around the reacting atoms, with H on its 15 cut bonds. A gas is its own cluster. Those runs are PySCF's, all-electron and scalar-relativistic (X2C), with density fitting and no counterpoise correction. The functionals are in x2c-TZVPPall with added diffuse functions, and the VV10 and rVV10 terms are evaluated on densities that were converged without them. Whatever the cluster leaves out, such as most of a molecule's binding by dispersion, stays the hybrid's. As a test of the cut, the change from r²SCAN+rVV10 to HSE06-D3(BJ) in the reaction energy differs by 0.05 eV between cluster and slab, or 1% of that value. In six steps of deposition, ωB97M-V's values on a cluster lay a mean 0.07 eV (6%) from its values on the whole slab in our DFT code, mostly binding more, and 0.19 eV (25%) for one adsorption.", "zero_point_terms": "They are harmonic, from the vibrations of 6 atoms at and around the reacting bonds, with all the others held. DFT's are from central differences of 0.03 Å, which soften the turning of an X–H, so that a free H₂'s or HF's reads up to about 200i cm⁻¹. "}, "known_errors": ["For five abstractions of H from silanes and germane by H or Br atoms in the gas, whose measured activation energies are 0.03 to 0.22 eV, r²SCAN+rVV10 and HSE06-D3(BJ) gave no barrier, and CCSD(T) on r²SCAN+rVV10's paths was 67% too low, so all missed our mark. The highest step of one atom's removal didn't predict the measured activation energies of eight whole etches of Si and SiO₂, and missed our mark. Three of those, all by halogens or their atoms, had a stage for which no path to a stable product was found, and the other five were off by 0.8 eV on average (about 80%). These checks, and any counts of repeated searches, are from calculations in our DFT code, another code. The quickest 26 of 28 steps that were searched afresh in both codes had the same sort of outcome, though in one a search found only a part of the path. Their r²SCAN+rVV10 barriers and other energies differed by a mean 0.018 eV (under 2%), and by at most 0.05 eV but for two reaction energies (0.13 and 0.28 eV), whose searches probably found different products. The other 2 weren't compared.", "In a random 44 steps with a whole barrier, a harder search from another seed moved that by a mean 0.04 eV (3%), and lowered no highest saddle by over 0.05 eV, but in two it found only a barrier 0.3 or 0.5 eV (5 or 48%) higher. Of eight with a partial or stray path, it lowered one by 1.05 eV (75% of those barriers' mean). Of 11 with no barrier, it gave a saddle in one. ", "Energies are electronic ones, extrapolated to no smearing, with no zero-point, thermal or entropy terms and no spin–orbit coupling. They hold for this slab and coverage, and the slab's size wasn't varied for this case.", "Only this bond was searched, so the etchant may react more easily at another. "], "doubts": ["Semilocal DFT spreads an unpaired electron too widely, which usually lowers a radical's barriers, and can remove them.", "Some of these results are doubtful; see the notes after them."], "reacting_bonds": {"mechanism_searched": "A search for the cleavage of just this bond found no path from the whole etchant and surface. So this one asked only for the radical's binding to either of its atoms, and the equation tells what followed. A further try then did find a path for that cleavage, which has a record of its own.", "how_the_search_began": "at the reacting atom", "bonds_to_form": ["Si49–F81"]}, "outcome": "One saddle was found on the path. The etchant first binds elsewhere (Si48–F81), so the path starts from there.", "values": [{"quantity": "barrier, from where the etchant first binds", "definition": "The energy of the saddle less that of the path's start.", "eV": {"r²SCAN+rVV10": 0.29, "HSE06-D3(BJ)": 0.21, "rev-vdW-DF2": 0.35, "RPBE": 0.35, "ωB97M-V on a cluster": null}, "agreement": "The slab's 3 methods with dispersion span 0.14 eV, or 48% of r²SCAN+rVV10's value.", "zero_point_term_to_add_eV": {"r²SCAN+rVV10": -0.02}}, {"quantity": "saddle's energy from the gas", "definition": "The energy of the saddle less that of the reactants apart. It's negative where the saddle lies below the gas's level.", "eV": {"r²SCAN+rVV10": -3.05, "HSE06-D3(BJ)": -2.69, "rev-vdW-DF2": -3.31, "RPBE": -2.77, "ωB97M-V on a cluster": -2.77}, "agreement": "The slab's 3 methods with dispersion agree on the sign, and span 0.62 eV, or 20% of r²SCAN+rVV10's value. RPBE, without dispersion, has the same sign as r²SCAN+rVV10.", "zero_point_term_to_add_eV": {"r²SCAN+rVV10": 0.02}}, {"quantity": "reverse barrier, for a part of the step", "definition": "The energy of the saddle less that of the path's end.", "eV": {"r²SCAN+rVV10": 0.68, "HSE06-D3(BJ)": 0.76, "rev-vdW-DF2": 0.56, "RPBE": 0.59, "ωB97M-V on a cluster": 0.78}, "agreement": "The slab's 3 methods with dispersion span 0.20 eV, or 29% of r²SCAN+rVV10's value.", "zero_point_term_to_add_eV": {"r²SCAN+rVV10": -0.03}}, {"quantity": "reaction energy", "definition": "The energy of the path's end less that of the reactants apart. It's negative where the step releases energy. The product is the minimum in which this path ends, and may not be the lowest.", "eV": {"r²SCAN+rVV10": -3.73, "HSE06-D3(BJ)": -3.44, "rev-vdW-DF2": -3.86, "RPBE": -3.36, "ωB97M-V on a cluster": -3.54}, "agreement": "The slab's 3 methods with dispersion agree on the sign, and span 0.42 eV, or 11% of r²SCAN+rVV10's value. RPBE, without dispersion, has the same sign as r²SCAN+rVV10.", "zero_point_term_to_add_eV": {"r²SCAN+rVV10": 0.06}}], "notes": ["ωB97M-V on a cluster gave no energy for the path's start. A closed shell or a doublet on the cluster can't stand for the slab's spin.", "HSE06-D3(BJ)'s values, and any that build on them, are less sure for the path's start, where r²SCAN+rVV10's gap is under 0.3 eV, since exact exchange on so few k-points can open a false gap."], "states": {"about": "All of these are r²SCAN+rVV10's, unless a key names another method. An atom's number is its place in the cell, and a bonded neighbour is any atom within about 1.3 times the sum of the covalent radii, which at a saddle can be a mere contact. Energies count from the surface before the step, with any arriving gas far away. An imaginary wavenumber is from DFT's curvature along a direction that the optimiser's model gave, so its size is roughly a lower limit. An atom's moment is that within its Voronoi cell. A slab's gap and edges are those of the whole thin slab at its k-points, surface states and underside included, so they aren't the material's own. Those points omit Γ, so they can overstate even the slab's gap, and serve only to compare states. The dipole is the whole cell's, and is positive where its positive end is on top. Bader's charges are left out where their basins were doubtful, and on a slab with covalent bonds between like atoms, where their signs can mislead. Hirshfeld's are on another scale, and are usually several times smaller. ", "in_order": [{"state": "the surface before the step", "is": "a minimum", "bonded_neighbours_Å": {"Si49": "F73 1.60, Si41 2.33, Si48 2.33, Si52 2.41"}, "hirshfeld_charges_e": {"Si49": 0.19}, "gap_eV": {"r²SCAN+rVV10": 1.41, "HSE06-D3(BJ)": 1.87}, "band_edges_from_the_vacuum_eV": {"r²SCAN+rVV10": {"highest_filled": -6.6, "lowest_empty": -5.2}, "HSE06-D3(BJ)": {"highest_filled": -6.96, "lowest_empty": -5.09}}, "dipole_e_Å": -1.0}, {"state": "the arriving gas", "is": "an atom of F", "bonded_neighbours_Å": {"F81": "none"}, "hirshfeld_charges_e": {"F81": 0.0}, "moments_muB": {"molecule": 1.0, "F81": 1.0}}, {"state": "the path's start", "is": "a minimum", "energy_eV": -3.33, "lengths_Å": {"Si49–F81": 3.01}, "bonded_neighbours_Å": {"Si49": "F73 1.60, Si41 2.35, Si48 2.35, Si52 2.39", "F81": "Si48 1.67"}, "hirshfeld_charges_e": {"Si49": 0.18, "F81": -0.19}, "moments_muB": {"cell": 1.0, "Si36": 0.15}, "gap_eV": {"r²SCAN+rVV10": 0.08, "HSE06-D3(BJ)": 0.23}, "dipole_e_Å": -1.14, "other_bonds_since_the_reactants": "Si48–F81 formed"}, {"state": "the saddle", "is": "a saddle", "energy_eV": -3.05, "lengths_Å": {"Si49–F81": 2.07}, "bonded_neighbours_Å": {"Si49": "F73 1.60, F81 2.07, Si41 2.34, Si52 2.40, Si48 2.52", "F81": "Si48 1.81, Si49 2.07"}, "hirshfeld_charges_e": {"Si49": 0.24, "F81": -0.14}, "moments_muB": {"cell": 1.0, "Si49": 0.22, "Si48": 0.18, "F81": 0.11}, "gap_eV": {"r²SCAN+rVV10": 0.44, "HSE06-D3(BJ)": 0.84}, "dipole_e_Å": -1.03, "other_bonds_since_the_reactants": "Si48–F81 formed"}, {"state": "the path's end", "is": "a minimum", "energy_eV": -3.73, "lengths_Å": {"Si49–F81": 1.6}, "bonded_neighbours_Å": {"Si49": "F81 1.60, F73 1.61, Si41 2.38, Si52 2.39", "F81": "Si49 1.60"}, "hirshfeld_charges_e": {"Si49": 0.31, "F81": -0.17}, "moments_muB": {"cell": 1.0, "Si48": 0.5}, "gap_eV": {"r²SCAN+rVV10": 0.5, "HSE06-D3(BJ)": 0.84}, "dipole_e_Å": -1.04, "other_bonds_since_the_reactants": "Si48–Si49 parted"}]}, "structures": {"about": "Positions in Å of the reacting groups and the atoms that hold them, with the vacuum along +z. The minima and saddles are r²SCAN+rVV10's. The slab is periodic in its plane, so two bonded atoms may be printed a cell apart.", "the path's start": "Si41 4.06 6.58 13.77; Si48 1.11 4.22 14.35; Si49 3.24 4.84 15.12; Si52 4.88 3.11 15.04; F73 3.13 5.35 16.64; F81 0.27 5.10 15.49", "the saddle": "Si41 4.06 6.59 13.79; Si48 1.32 4.04 13.93; Si49 3.34 4.86 15.19; Si52 4.93 3.06 15.05; F73 3.32 5.23 16.74; F81 1.32 5.31 15.21", "the path's end": "Si41 4.01 6.57 13.87; Si48 1.38 3.94 13.71; Si49 3.64 4.97 15.60; Si52 4.91 3.01 15.08; F73 4.61 5.50 16.76; F81 2.23 4.92 16.36"}, "notes_on_the_results": {"doubts": ["By the path's end, Si48–Si49 parted too. The search didn't ask for that, and the energies include it.", "One of the potential's lowest adsorbed complexes reacted as DFT relaxed it, by this step or another, so there may be a way with no barrier."]}, "run_times": ["search for the step's paths with the learned potential PET-MAD and D3(BJ), 2 runs (81 atoms): 476 to 2,785 s each on 16 vCPUs (AMD EPYC).", "starts for a second search with the learned potential PET-MAD and D3(BJ), 2 runs (81 atoms): 110 to 151 s each on 8 vCPUs (AMD EPYC).", "searches for saddles and their ends with a learned potential, and not DFT, 2 runs (81 atoms): 61 to 103 s each on one shared H100.", "search for the lowest product with the learned potential PET-MAD and D3(BJ) (81 atoms): 134 s on 16 vCPUs (Intel Xeon).", "single points on a second search's paths with the learned potential PET-MAD and D3(BJ) (81 atoms): 27 s on 4 vCPUs (AMD EPYC).", "single points of a molecule or a capped cluster in HSE06-D3(BJ), ωB97M-V, r²SCAN+rVV10, in a triple-zeta basis, in PySCF, 5 runs (23 to 26 atoms): 267 to 867 s each on 16 vCPUs (AMD EPYC, Intel Xeon).", "single points of a molecule or a capped cluster in HSE06-D3(BJ), ωB97M-V, r²SCAN+rVV10, in a triple-zeta basis, in PySCF (1 atoms): 9 s on 8 vCPUs (Intel Xeon).", "search for open lines to the bond with the learned potential PET-MAD and D3(BJ) (81 atoms): 668 s on 16 vCPUs (Intel Xeon).", "first guesses at the step's saddles with the learned potential PET-MAD and D3(BJ) (81 atoms): 109 s on 16 vCPUs (AMD EPYC).", "relaxations with a learned potential, and not DFT (81 atoms): 9 s on one shared H100.", "checks of the proposed structures with the learned potential PET-MAD and D3(BJ) (81 atoms): 19 s on 8 vCPUs (AMD EPYC).", "search for an intact product with the learned potential PET-MAD and D3(BJ) (81 atoms): 297 s on 16 vCPUs (AMD EPYC)."]}